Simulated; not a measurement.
{"formula": "In3AlP4", "space_group": "P-43m", "property": "surface energy and band edges", "of": {"face": "(1 1 0)", "terminations": ["InAlP2, with P at 1.96 Å beneath it as cut", "P, with 2 In at 0.09 Å beneath it as cut"]}, "method": {"name": "r²SCAN on a slab, with HSE06 for the band edges that are marked so", "program": "dft", "known_error": "In our tests on ten faces, ionisation energies were on average 0.4 eV off in HSE06 and 0.8 in r²SCAN, and up to 1.1 and 1.7 too low (MgO), and seven faces' affinities 0.3 and 0.4 eV off on average, and up to 0.9 and 1.2; the surface energy is untested."}, "notes": ["The band edges are the crystal's own, and leave out the face's states in the gap, which either side may hold.", "The cut breaks 6.3 In–P (2.55 Å) and 2.1 Al–P (2.39 Å) bonds per nm², for the two new faces together.", "The slab's two sides differ, so its energy and stress are their means, and any pair of numbers is in the order of the terminations.", "The slab is bare and stoichiometric. A learned potential (PET-OMat) chose its cut and starting positions, from which r²SCAN relaxed it, with its middle held. A reconstruction may have been missed.", "The remaining notes are on the crystal's structure and ground state.", "The gap in r²SCAN is typically 20 to 30% too narrow, by our tests."], "values": {"mean_surface_energy_J_per_m2": 0.78, "ionisation_energy_eV": [5.63, 5.52], "electron_affinity_eV": [3.94, 3.83], "ionisation_energy_hse06_eV": [5.85, 5.73], "electron_affinity_hse06_eV": [3.84, 3.72], "empty_surface_states_below_conduction_bottom_eV": 0.14, "mean_tensile_surface_stress_averaged_over_directions_N_per_m": 0.5, "outer_atoms_move_out_from_slab_middle_A": [{"Al": -0.47, "P": 0.23, "In": -0.4}, {"P": 0.18}]}, "structure": {"cell": {"a": 5.793}, "sites": [["In", "3c", 0, 0.5, 0.5], ["Al", "1a", 0, 0, 0], ["P", "4e", 0.2386, 0.2386, 0.2386]], "relaxed_in": "r²SCAN", "starting_structure": "a calculated one from the Alexandria database", "slab": {"atoms": 40, "thickness_A": 20.5, "surface_cell": {"a": 5.79, "b": 8.19, "gamma": 90.0}}}, "ground_state": {"method": "r²SCAN", "program": "dft", "energy_above_hull_meV_per_atom": 9, "magnetic_order": "none"}, "run_times": {"this_property": ["The learned potential PET-OMat, first guess at the structure, which DFT may not use (8 atoms): 12 s on 4 vCPUs (Intel Xeon).", "The learned potential PET-OMat, screening and relaxations of candidate slabs, 3 runs (at most 128 atoms): from 55 s (1 face) to 5.1 min (9 faces) on 16 vCPUs (AMD EPYC), summing to 7.2 min.", "r²SCAN single point, 9 runs: from 18 s (40 atoms, 12 k-points, cell with vacuum) to 5.8 min (96 atoms, 25 k-points, cell with vacuum) on 16 vCPUs (AMD EPYC), summing to 12 min.", "r²SCAN single point, 11 runs: from 7 s (8 atoms, 72 k-points) to 59 s (8 atoms, 1,300 k-points) on 4 vCPUs (AMD EPYC), summing to 4.1 min.", "r²SCAN relaxation in a fixed cell, 6 runs (cell with vacuum): from 10 s (24 atoms, 9 k-points, 5 steps) to 57 s (48 atoms, 6 k-points, 10 steps) on 16 vCPUs (AMD EPYC), summing to 2.4 min.", "r²SCAN single point with band energies, 3 runs (cell with vacuum): from 25 s (32 atoms, 16 k-points, bands at 20 k-points) to 67 s (48 atoms, 8 k-points, bands at 22 k-points) on 16 vCPUs (AMD EPYC), summing to 2.3 min.", "r²SCAN single point with band energies, 2 runs (8 atoms, bands at 1 k-point): 5 s (32 k-points) and 6 s (54 k-points) on 4 vCPUs (AMD EPYC).", "HSE06 single point with band energies (8 atoms, 54 k-points, bands at 1 k-point): 14 s on 16 vCPUs (AMD EPYC).", "HSE06 single point, 3 runs (cell with vacuum): from 1.7 min (32 atoms, 3 k-points) to 2.9 min (24 atoms, 6 k-points) on 16 vCPUs (AMD EPYC), summing to 7.2 min.", "Together these used 8.7 vCPU-hours.", "These runs were for 4 cuts of its faces together."]}}